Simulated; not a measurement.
{"formula": "MgGeAs2", "space_group": "I-42d", "property": "phonon-limited carrier mobility", "of": {"carriers": "holes"}, "method": {"name": "Iterated Boltzmann equation with all phonons and electron–phonon matrix elements in PBEsol at the structure given, dipoles and quadrupoles included, on bands that our own script fitted to HSE06's, with spin–orbit coupling in the bands but not in the permittivities", "program": "ABINIT 10.8.3, and our DFT code for HSE06's bands", "known_error": "It leaves out defects, dopants and two-phonon scattering, and in our tests on ten mobilities it gave 0.7 to 3.2 times the measured value, and typically 1.7 times."}, "notes": ["The conductivity mass is the harmonic mean over three axes.", "Values without an axis are means over directions.", "The acoustic phonons' share is that of the resistivity's mean over directions, on the coarser mesh of wavevectors.", "The remaining notes are on the crystal's structure and ground state.", "The gap in r²SCAN is typically 20 to 30% too narrow, by our tests."], "caution": "Some of these results are doubtful; see the notes after them.", "structure": {"cell": {"a": 5.963, "c": 11.097}, "sites": [["Mg", "4a", 0, 0, 0], ["Ge", "4b", 0, 0, 0.5], ["As", "8d", 0.2753, 0.25, 0.125]], "relaxed_in": "r²SCAN", "starting_structure": "a calculated one from the Materials Project"}, "values": {"drift_mobility_300K_cm2_per_V_s": 560, "drift_mobility_by_axis_300K_cm2_per_V_s": {"a": 390, "c": 890}, "weighted_mobility_300K_cm2_per_V_s": 110, "diffusion_coefficient_300K_cm2_per_s": 14, "momentum_relaxation_time_300K_fs": 110, "acoustic_branches_share_of_resistance_to_nearest_5_percent": 5, "conductivity_mass_300K_in_electron_masses": 0.36, "conductivity_mass_by_axis_300K_in_electron_masses": {"a": 0.5, "c": 0.24}, "density_of_states_mass_of_all_valleys_300K_in_electron_masses": 0.34, "effective_density_of_states_300K_1e19_per_cm3": 0.5, "modelled_seebeck_coefficient_at_1e18_per_cm3_300K_microvolt_per_K": 310, "modelled_highest_power_factor_300K_microwatt_per_cm_K2": 13, "electronic_permittivity": 9.8, "static_permittivity": 12.0, "highest_phonon_energy_meV": 39}, "ground_state": {"method": "r²SCAN", "program": "our DFT code", "energy_above_hull_meV_per_atom": 8, "magnetic_order": "none"}, "notes_on_the_results": {"notes": ["The holes lie in one valley at Γ. The band's next maximum is 0.56 eV further from the gap, in eight valleys near k = (0.58, 0, 0.08) in the cell's reciprocal vectors. The valleys' places and number are PBEsol's.", "The permittivities are PBEsol's, with its gap widened by 0.83 eV, as much as HSE06 widens it between PBEsol's edges. 1/ε∞ − 1/ε₀, together with the polar phonons' energy, sets how strongly those of long wavelength scatter. At shorter wavelengths the scattering keeps more of PBEsol's own screening.", "The Seebeck coefficient and the power factor are from a model with these carriers alone, in which the conductivity is a power of the energy, fitted to the Boltzmann equation's solution. The power factor is the highest within the doping that the model covers, at about 6 × 10¹⁸ per cm³. The model leaves out scattering by dopants, screening by their carriers, and phonon drag. In our tests on 19 samples of seven crystals, within the doping that it covers, it gave 0.3 to 1.4 times the measured Seebeck coefficients, and typically 0.8 times. It gave 1.2 to 6 times four measured power factors. With a third as many wavevectors the power factor is 20% higher.", "With PBEsol's own bands (conductivity mass 0.36 mₑ) and electronic permittivity (12.0), the mobility would be about 1.5 times as high. With a third as many wavevectors for the carriers, the mobility changes by under 2%. That is for the mean. The coarser mesh gives 410 in the basal plane and 830 along c."]}, "run_times": {"this_property": ["ABINIT, PBEsol search for band valleys with its ground state (8 atoms, bands with spin–orbit coupling): 18 min on 32 vCPUs (AMD EPYC).", "ABINIT, PBEsol DFPT electron–phonon coupling with its ground state and iterative Boltzmann mobilities (8 atoms, 3×3×3 q-mesh, k-meshes up to 38×38×38 near the band edge, bands with spin–orbit coupling): 2.2 h on 60 vCPUs (AMD EPYC)."]}}